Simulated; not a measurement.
{"formula": "MnInZrTe3", "space_group": "Cmcm", "property": "relaxed structure and formation energy", "method": {"name": "r²SCAN+rVV10", "program": "dft"}, "notes": ["A learned potential took the relaxation's first steps, and DFT finished it. No distortion of lower symmetry was looked for, except any that an order of spins or orbitals brings, so the crystal may be unstable against one.", "The values with spin–orbit coupling rest on a further run, with no atom moved and the spins started along c. All the others leave it out.", "The hull is built from a list of measured and predicted phases of these elements, in the same method. Most of those were relaxed by a learned potential and then loosely by DFT, which in a few left the potential's cell as it was.", "In our tests the cohesive energies of 22 transition metals missed by 0.4 eV per atom on average, and a compound carries its elements' errors in proportion.", "The states at the Fermi level are averaged over about 0.1 eV.", "A label such as Te1 counts that element's sites, in the structure's order.", "Our list of phases has no other structure of this formula, so none was compared.", "r²SCAN+rVV10 can give a metal moments that are too large, or that the real one lacks, and can choose the wrong order."], "caution": "Some of these results are doubtful; see the notes after them.", "values": {"formation_energy_eV_per_atom": -0.668, "energy_above_hull_meV_per_atom": 58, "cohesive_energy_eV_per_atom": 3.93, "band_gap_eV": 0.0, "states_at_fermi_level_per_eV_per_atom": 0.39, "unenhanced_sommerfeld_coefficient_mJ_per_K2_per_mol_of_atoms": 0.92, "density_g_per_cm3": 6.37, "volume_Å3_per_atom": 27.99, "magnetic_order": "antiferromagnetic", "kind_of_order_is_decided_in_this_method": false, "net_moment_μB_per_formula_unit": 0.0, "formation_energy_with_spin_orbit_eV_per_atom": -0.658, "band_gap_with_spin_orbit_eV": 0.0, "states_at_fermi_level_with_spin_orbit_per_eV_per_atom": 0.39, "dimensions_of_bonding": 3, "is_polar": false, "nearest_neighbours_Å": {"Mn–Te": 2.66, "Zr–Te": 2.95, "In–Te": 3.4}, "neighbours": {"Mn": "4 Te (2 at 2.66 and 2 at 2.71 Å), 4 Zr at 3.47 Å and 2 In at 3.65 Å [MnTe₄ tetrahedron, angles 99 to 115°]", "In": "8 Te (2 at 3.40, 4 at 3.43 and 2 at 3.67 Å) and 2 Mn at 3.65 Å", "Zr": "6 Te (2 at 2.95 and 4 at 2.96 Å) and 4 Mn at 3.47 Å [ZrTe₆ octahedron, angles 83 to 97°]", "Te1": "2 Mn at 2.71 Å, 2 Zr at 2.95 Å and 2 In at 3.40 Å", "Te2": "1 Mn at 2.66 Å, 2 Zr at 2.96 Å and 3 In (2 at 3.43 and 1 at 3.67 Å)"}, "lowest_mixture_of_other_formulas": [{"formula": "MnZr4Te8", "space_group": "C2/m", "share_of_atoms": 0.489, "formation_energy_eV_per_atom": -1.008, "structure_is_by_analogy": true}, {"formula": "MnTe", "space_group": "P4/nmm", "share_of_atoms": 0.258, "formation_energy_eV_per_atom": -0.568, "structure_is_from": "our own calculations"}, {"formula": "InTe", "space_group": "R3m", "share_of_atoms": 0.14, "formation_energy_eV_per_atom": -0.439, "structure_is_by_analogy": true}, {"formula": "ZrIn6", "space_group": "P6_3/mmc", "share_of_atoms": 0.113, "formation_energy_eV_per_atom": -0.223, "structure_is_from": "our own calculations"}], "energy_above_that_mixture_meV_per_atom": 58}, "structure": {"cell": {"a": 4.107, "b": 14.991, "c": 10.909}, "sites": [["Mn", "4c", 0, 0.4576, 0.25], ["In", "4c", 0, 0.7563, 0.25], ["Zr", "4a", 0, 0, 0], ["Te", "4c", 0, 0.0752, 0.25], ["Te", "8f", 0, 0.3619, 0.0446]], "relaxed_in": "r²SCAN+rVV10", "before_relaxation": {"source": "a calculated one from the Open Quantum Materials Database", "space_group": "Cmcm", "cell": {"a": 4.042, "b": 15.535, "c": 10.813}, "sites": [["Mn", "4c", 0, 0.4627, 0.25], ["In", "4c", 0, 0.7604, 0.25], ["Zr", "4a", 0, 0, 0], ["Te", "4c", 0, 0.0769, 0.25], ["Te", "8f", 0, 0.3646, 0.0485]]}}, "notes_on_the_results": {"notes": ["Through its 4 Te, Mn shares edges with 3 In and 4 Zr, and corners with 2 Mn (Mn–Te–Mn 99°) and 4 In. Through its 8 Te, In shares faces with 2 In, edges with 3 Mn, 4 In and 6 Zr, and corners with 4 Mn and 4 Zr. Through its 6 Te, Zr shares edges with 4 Mn, 6 In and 2 Zr, and corners with 4 In and 2 Zr (Zr–Te–Zr 135°).", "The formation energy is relative to antiferromagnetic δ-Mn (lower in r²SCAN+rVV10 than its usual form), fcc In, ω-Zr (lower in r²SCAN+rVV10 than its usual form) and trigonal Te.", "The MnTe in the mixture lies 12 meV per atom below its usual form, which is in space group P6_3/mmc (COD 1537607).", "The magnetic order is undecided, since the lowest states are too close to rank with confidence."], "on_the_method": {"known_error": "On compounds with a large volume per atom in our tests, it missed measured formation enthalpies by 0.06 eV per atom and volumes by 1.7% on average. Its competing phases and elements may have used any of our builds. Put on one zero, their energies agreed within 0.13 meV per atom in nine of ten, but about one magnetic run in fifty ended in another state."}}, "run_times": {"relaxation_and_ground_state": ["The learned potential PET-OMat, first guess at the structure, which DFT may not use (12 atoms): 10 s on 4 vCPUs (Intel Xeon).", "r²SCAN+rVV10 single point (12 atoms, 48 k-points, spin-polarised): 49 s on 4 vCPUs (AMD EPYC).", "r²SCAN+rVV10 single point (12 atoms, 120 k-points, spin-polarised, light settings): 27 s on 16 vCPUs (AMD EPYC).", "r²SCAN+rVV10 relaxation, 3 runs (spin-polarised): from 22 s (12 atoms, 120 k-points, 7 steps) to 69 s (24 atoms, 144 k-points, 4 steps) on 16 vCPUs (AMD EPYC), summing to 2.0 min.", "r²SCAN+rVV10 single point, 15 runs (spin-polarised, light settings): from 7 s (12 atoms, 192 k-points) to 86 s (48 atoms, 48 k-points) on 16 vCPUs (AMD EPYC), summing to 5.7 min.", "r²SCAN+rVV10 single point with band energies (24 atoms, 144 k-points, bands at 92 k-points, spin-polarised): 67 s on 16 vCPUs (AMD EPYC).", "r²SCAN+rVV10 single point with density of states (24 atoms, 32 k-points, 256-point k-mesh for the density of states, spin-polarised): 41 s on 16 vCPUs (AMD EPYC).", "r²SCAN+rVV10+SOC single point with density of states (24 atoms, 32 k-points, 256-point k-mesh for the density of states): 2.7 min on 16 vCPUs (AMD EPYC).", "Together these used 3.5 vCPU-hours."]}}